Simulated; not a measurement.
{"property": "hyperfine couplings of a paramagnetic defect, as ESR and ENDOR would see them", "host": "anatase TiO₂", "formula": "TiO2", "defect": "Co on a site of Ti", "symbol": "Co_Ti", "charge": 1, "spin_S": "1", "method": "Every coupling is calculated by DFT, and not measured, in the plane-wave PAW program VASP 6.6.1 (a patched build), with the tensors as in Szász, Hornos, Marsman and Gali (Phys. Rev. B 88, 075202). Each is under its method's name: the screened hybrid HSE06; DD-PBE0, an unscreened hybrid with a share of 1/ε∞ = 0.166 of exact exchange (with ε∞ from r²SCAN in our DFT code); the meta-GGA r²SCAN; or the GGA PBEsol. With less exact exchange a trapped carrier tends to spread further. The cell has 162 sites, on r²SCAN's lattice from our DFT code, with the Γ point alone, a cutoff of 400 eV and the PAW files Co_pv, O and Ti_sv. The starting structure and the spin came from an earlier search over sites, shapes and spins, in r²SCAN and HSE06 in our DFT code. HSE06 relaxed it at that spin, aiming at forces under 0.05 eV/Å. Each method was then made self-consistent at that one structure and spin, from HSE06's orbitals. The contact term includes VASP's perturbative term for the core's polarisation at Co, O and Ti, which VASP finds with a GGA's potential in every method. No zero-field splitting is given, since this method can't give one for spins on heavier atoms or on separate anions. The calculation is scalar-relativistic, with no spin–orbit coupling, and so has no g shift and no orbital term. It has no vibrations either. Nuclear spins, moments and abundances are from EasySpin's table, after Stone (IAEA INDC(NDS)-0658 and 0650).", "lab_check": "For transition-metal guests' own nuclei, the method missed its check against 28 measured couplings: HSE06's median error in a coupling's size was 39%, with 8 within 30%. DD-PBE0's was 39%, r²SCAN's 51% and PBEsol's 48%. Even the 16 d³ and d⁵ ions of V to Fe, which have little orbital moment, were all too small in size in HSE06, by 30 to 57%. The 5 d⁷ and d⁸ ions of Co, Ni and Cu, whose orbital term is left out, were all too large, by 15 to 216%. For nuclei other than transition-metal guests' own, the method passed its check against 73 measured couplings of 45 centres: HSE06's median error in a coupling's size was 7%, with 65 within 30%. DD-PBE0's was 7%, r²SCAN's 10% and PBEsol's 19%. HSE06's median error in 16 measured quadrupole couplings' sizes was 8%, and 58 of 71 centres had the point group of their source's model. Signs weren't checked, and many of the measured values were read from abstracts or from others' tables. Another 8 measured centres have no finished calculation.", "known_error": "In tests in HSE06 on a few centres, the largest coupling of the atom with the most spin changed by up to 7% in a cell twice as large (5 centres, in SiC, AlN, Si₃N₄ and HfO₂), by up to 3% with a higher cutoff and finer grids (9 centres), and by under 1% when relaxed further (10). In the first two of those tests, weaker couplings changed by up to 11% and 6%. All of those were at the Γ point. For five more centres in smaller cells of InGaZnO₄, In₂O₃ and ZnO, three of them at a mean-value point, the higher cutoff and finer grids changed none by over 4%. In narrower gaps the spin reaches further, and the errors are larger: for Se⁺ in Si, in PBEsol, 512 sites on a mesh changed the nearest Si's coupling by about 20%, and a weaker one by over a factor of two. Each PAW file was tested on a few small radicals or free ions, against all-electron X2C in PySCF in the same functional, with the coupling's operator by our own code. Each isotope below has VASP's error in a for the worst test with s-like spin, and for the worst with pure p or d spin, whose a comes from polarisation alone, where there was such a test. Those errors are percentages of the all-electron HSE06 value, and a positive one lies on the side away from zero. With p or d spin, much of r²SCAN's and PBEsol's difference from HSE06 in a is this error in the core's treatment, so b and the atoms' spins compare the functionals more fairly. The field gradients weren't tested in that way. Quadrupole couplings of B, Zn, Ga, Ge and In may be somewhat off. Searching 47 defects again, with three times the random moves, found a state that was over 0.1 eV lower at 5 of their 154 stable charges (3%), all in oxides.", "definitions": "Couplings are for H = S·A·I, with the state's whole spin S, and include the sign of the isotope's magnetic moment. The isotropic part a is the contact term. The axial part b is half of the dipolar principal value of largest size, so an axial tensor has a + 2b along its axis and a − b across it. At g = 2, 28.0 MHz splits a line by 1 mT. Vzz is the electric field gradient's principal value of largest size, and η is |Vxx − Vyy|/|Vzz|. In the methods other than HSE06, b and Vzz are from the principal values whose axes lie nearest to HSE06's. An atom's spin is the net spin, in electrons, of all the space that is nearer to it than to any other atom, so a vacancy's is shared among its neighbours. The parts by angular momentum are those within its PAW sphere, which misses much of a diffuse orbital and can take in some of a neighbour's. Places are in Å from the defect's middle. They and the axes are in the Cartesian frame of the primitive cell below. A small v is a vacancy.", "notes": ["The search met a lower state, at this charge or another, in which the host had rearranged further or another defect had formed. That state wasn't taken as a start.", "Another state, with S = 3, was relaxed too, and in HSE06 lies 0.17 eV above this one.", "In PBEsol the spin on its main atom has another shape than in HSE06, so the electronic state there is probably another one.", "Spin lies in the d shell of Co. Except in high-spin d⁵ and octahedral d³, the missing orbital term can change its couplings by up to a factor of three, or even their sign."], "structure_in_HSE06": {"in_words": "One Co lies on a 6-fold site of Ti, with 6 O at 1.77 to 1.94 Å.", "atoms_as_element_x_y_z_spin": ["Co 0.00 0.00 0.00 0.95", "O 0.06 0.00 -1.77 0.13", "O -1.79 0.00 0.17 0.92", "O 1.79 0.00 0.45 0.01", "O -0.04 -1.88 -0.30 -0.02", "O -0.05 1.88 -0.30 -0.02", "O -0.10 0.00 1.94 -0.02"]}, "spin_on_all_atoms_by_element": {"HSE06": {"Co": 0.95, "O": 1.08, "Ti": -0.02}, "DD-PBE0": {"Co": 0.93, "O": 1.09, "Ti": -0.02}, "r²SCAN": {"Co": 1.0, "O": 1.03, "Ti": -0.03}, "PBEsol": {"Co": 1.05, "O": 0.95, "Ti": -0.01}}, "isotopes": {"⁵⁹Co": {"I": "7/2", "γ/2π_MHz/T": 10.077, "Q_barn": 0.42, "natural_abundance_percent": 100.0, "tests_on_radicals": {"with pure d spin": {"all_electron_a_in_HSE06_MHz": -307, "VASP's_error_percent": {"HSE06": 6, "r²SCAN": 34, "PBEsol": 7}}}}, "¹⁷O": {"I": "5/2", "γ/2π_MHz/T": -5.774, "Q_barn": -0.0256, "natural_abundance_percent": 0.038, "tests_on_radicals": {"with s-like spin": {"all_electron_a_in_HSE06_MHz": -275, "VASP's_error_percent": {"HSE06": 3, "r²SCAN": 15, "PBEsol": 6}}, "with pure p spin": {"all_electron_a_in_HSE06_MHz": -58.8, "VASP's_error_percent": {"HSE06": 5, "r²SCAN": 69, "PBEsol": 19}}, "VASP's_error_in_b_in_HSE06_percent": 2}}, "⁴⁷Ti": {"I": "5/2", "γ/2π_MHz/T": -2.404, "Q_barn": 0.302, "natural_abundance_percent": 7.44, "tests_on_radicals": {"with pure d spin": {"all_electron_a_in_HSE06_MHz": 54.8, "VASP's_error_percent": {"HSE06": 21, "r²SCAN": -7}}, "with s-like spin": {"all_electron_a_in_HSE06_MHz": -40.1, "VASP's_error_percent": {"HSE06": -18, "r²SCAN": 28, "PBEsol": -20}}, "VASP's_error_in_b_in_HSE06_percent": 6}}}, "about_the_shells": "No symmetry was imposed on the runs. The approximate point group has those of the crystal's operations that keep the nearby atoms within 0.07 Å (0.2 Å in a flexible network, if its bonds match), and the main spins and their couplings within 15%, in HSE06 or on a mesh if one was run. Spins and tensors are averaged over it, since the supercell and its k-point often have less symmetry than the defect. Where they split like nuclei by more than that, the group found is too low. A shell is the nuclei of one element that lie about as far from the defect's middle and whose principal values match within about 5% of the largest, by symmetry or by chance. Its values are their mean, and its place, neighbours and axis are those of one of them. Only the defect's own atoms, those with the most spin and the most strongly coupled are given, and none that lies nearly as close to the defect's image in the next cell. The values are for one frozen structure, whose spin can be gathered on fewer atoms than ESR finds. A real centre that hops or tunnels between like distortions shows their average, and one on another of the host's sites may differ.", "approximate_point_group": "Cs", "shells": [{"nucleus": "⁵⁹Co", "count": 1, "role": "the defect's own and the one with the most spin in HSE06", "place_Å": "0.00 0.00 0.00", "neighbours": "6 O at 1.77 to 1.94 Å", "spin_on_each_atom": {"HSE06": 0.946, "DD-PBE0": 0.931, "r²SCAN": 0.996, "PBEsol": 1.054}, "spin_in_its_sphere_in_HSE06": {"p": 0.004, "d": 0.923}, "isotropic_a_MHz": {"HSE06": -84.2, "DD-PBE0": -85.0, "r²SCAN": -86.6, "PBEsol": -87.7}, "core's_part_of_a_in_HSE06_MHz": -121, "axial_b_MHz": {"HSE06": -82.7, "DD-PBE0": -72.1, "r²SCAN": -55.1, "PBEsol": -40.0}, "principal_values_in_HSE06_MHz": [-250, -18.0, 15.1], "axis_of_b_in_HSE06": "0.00 1.00 0.00", "quadrupole_coupling_eQVzz/h_MHz": {"HSE06": -135, "DD-PBE0": -112, "r²SCAN": -82.5, "PBEsol": -41.0}, "η_in_HSE06": 0.3}, {"nucleus": "¹⁷O", "count": 1, "place_Å": "-1.79 0.00 0.17", "from_the_nearest_atom_with_the_most_spin_Å": 1.8, "neighbours": "1 Co at 1.80 Å and 2 Ti at 2.20 to 2.40 Å", "spin_on_each_atom": {"HSE06": 0.925, "DD-PBE0": 0.864, "r²SCAN": 0.769, "PBEsol": 0.62}, "spin_in_its_sphere_in_HSE06": {"s": 0.014, "p": 0.746}, "isotropic_a_MHz": {"HSE06": -31.8, "DD-PBE0": -25.8, "r²SCAN": -46.4, "PBEsol": -11.5}, "core's_part_of_a_in_HSE06_MHz": 60.3, "axial_b_MHz": {"HSE06": -63.0, "DD-PBE0": -57.6, "r²SCAN": -47.7, "PBEsol": -29.3}, "principal_values_in_HSE06_MHz": [-158, 37.7, 24.6], "axis_of_b_in_HSE06": "0.00 1.00 0.00", "quadrupole_coupling_eQVzz/h_MHz": {"HSE06": -12.1, "DD-PBE0": -10.4, "r²SCAN": -7.32, "PBEsol": -1.81}, "η_in_HSE06": 0.8}, {"nucleus": "¹⁷O", "count": 1, "place_Å": "0.06 0.00 -1.77", "from_the_nearest_atom_with_the_most_spin_Å": 1.77, "neighbours": "1 Co at 1.77 Å and 2 Ti at 2.01 Å", "spin_on_each_atom": {"HSE06": 0.126, "DD-PBE0": 0.161, "r²SCAN": 0.166, "PBEsol": 0.16}, "spin_in_its_sphere_in_HSE06": {"s": 0.002, "p": 0.107}, "isotropic_a_MHz": {"HSE06": -6.72, "DD-PBE0": -6.33, "r²SCAN": -10.8, "PBEsol": -4.47}, "core's_part_of_a_in_HSE06_MHz": 9.16, "axial_b_MHz": {"HSE06": -14.7, "DD-PBE0": -16.1, "r²SCAN": -15.8, "PBEsol": -14.5}, "principal_values_in_HSE06_MHz": [-36.0, 11.1, 4.76], "axis_of_b_in_HSE06": "1.00 0.00 -0.02", "quadrupole_coupling_eQVzz/h_MHz": {"HSE06": -5.05, "DD-PBE0": -4.54, "r²SCAN": -4.46, "PBEsol": -4.39}, "η_in_HSE06": 0.06}, {"nucleus": "¹⁷O", "count": 2, "place_Å": "-3.76 1.88 -0.34", "from_the_nearest_atom_with_the_most_spin_Å": 4.22, "neighbours": "3 Ti at 1.92 to 1.99 Å", "spin_on_each_atom": {"HSE06": 0.026, "DD-PBE0": 0.029, "r²SCAN": 0.029, "PBEsol": 0.025}, "spin_in_its_sphere_in_HSE06": {"s": 0.001, "p": 0.024}, "isotropic_a_MHz": {"HSE06": -3.15, "DD-PBE0": -2.84, "r²SCAN": -3.39, "PBEsol": -1.66}, "core's_part_of_a_in_HSE06_MHz": 1.91, "axial_b_MHz": {"HSE06": -2.43, "DD-PBE0": -2.61, "r²SCAN": -2.59, "PBEsol": -2.09}, "principal_values_in_HSE06_MHz": [-8.01, -0.74, -0.69], "axis_of_b_in_HSE06": "0.89 -0.42 0.18", "quadrupole_coupling_eQVzz/h_MHz": {"HSE06": -1.2, "DD-PBE0": -1.11, "r²SCAN": -0.97, "PBEsol": -0.87}, "η_in_HSE06": 0.75}, {"nucleus": "¹⁷O", "count": 1, "place_Å": "1.79 0.00 0.45", "from_the_nearest_atom_with_the_most_spin_Å": 1.85, "neighbours": "1 Co at 1.85 Å and 2 Ti at 1.97 Å", "spin_on_each_atom": {"HSE06": 0.008, "DD-PBE0": 0.026, "r²SCAN": 0.056, "PBEsol": 0.086}, "spin_in_its_sphere_in_HSE06": {"p": 0.004}, "isotropic_a_MHz": {"HSE06": -0.16, "DD-PBE0": -1.17, "r²SCAN": -4.32, "PBEsol": -2.63}, "core's_part_of_a_in_HSE06_MHz": 0.49, "axial_b_MHz": {"HSE06": -3.9, "DD-PBE0": -3.6, "r²SCAN": -2.98, "PBEsol": -1.58}, "principal_values_in_HSE06_MHz": [-7.96, 7.42, 0.07], "quadrupole_coupling_eQVzz/h_MHz": {"HSE06": -6.13, "DD-PBE0": -5.84, "r²SCAN": -5.39, "PBEsol": -4.83}, "η_in_HSE06": 0.39}, {"nucleus": "¹⁷O", "count": 2, "place_Å": "-0.04 -1.88 -0.30", "from_the_nearest_atom_with_the_most_spin_Å": 1.9, "neighbours": "1 Co at 1.90 Å and 2 Ti at 1.92 to 1.98 Å", "spin_on_each_atom": {"HSE06": -0.018, "DD-PBE0": -0.017, "r²SCAN": -0.026, "PBEsol": -0.017}, "spin_in_its_sphere_in_HSE06": {"p": -0.015}, "isotropic_a_MHz": {"HSE06": -2.06, "DD-PBE0": -1.88, "r²SCAN": -0.28, "PBEsol": -1.03}, "core's_part_of_a_in_HSE06_MHz": -1.18, "axial_b_MHz": {"HSE06": 2.4, "DD-PBE0": 1.81, "r²SCAN": 1.62, "PBEsol": 0.99}, "principal_values_in_HSE06_MHz": [-6.5, 2.73, -2.41], "quadrupole_coupling_eQVzz/h_MHz": {"HSE06": -5.42, "DD-PBE0": -5.47, "r²SCAN": -5.48, "PBEsol": -5.58}, "η_in_HSE06": 0.22}, {"nucleus": "⁴⁷Ti", "count": 1, "place_Å": "1.79 0.00 2.42", "from_the_nearest_atom_with_the_most_spin_Å": 3.01, "neighbours": "6 O at 1.94 to 2.00 Å", "spin_on_each_atom": {"HSE06": 0.002, "DD-PBE0": 0.002, "r²SCAN": 0.001, "PBEsol": 0.003}, "spin_in_its_sphere_in_HSE06": {"s": 0.001, "p": 0.001, "d": 0.001}, "isotropic_a_MHz": {"HSE06": -1.43, "DD-PBE0": -1.31, "r²SCAN": -1.24, "PBEsol": -0.62}, "core's_part_of_a_in_HSE06_MHz": 0.01, "axial_b_MHz": {"HSE06": -0.19, "DD-PBE0": -0.18, "r²SCAN": -0.18, "PBEsol": -0.17}, "principal_values_in_HSE06_MHz": [-1.8, -1.3, -1.19], "axis_of_b_in_HSE06": "0.57 0.00 0.82", "quadrupole_coupling_eQVzz/h_MHz": {"HSE06": 6.98, "DD-PBE0": 7.25, "r²SCAN": 7.76, "PBEsol": 8.52}, "η_in_HSE06": 0.2}, {"nucleus": "⁴⁷Ti", "count": 1, "place_Å": "3.72 -0.01 0.06", "from_the_nearest_atom_with_the_most_spin_Å": 3.72, "neighbours": "6 O at 1.93 to 1.97 Å", "spin_on_each_atom": {"HSE06": 0.003, "DD-PBE0": 0.003, "r²SCAN": 0.003, "PBEsol": 0.004}, "spin_in_its_sphere_in_HSE06": {"p": 0.001, "d": 0.002}, "isotropic_a_MHz": {"HSE06": -0.9, "DD-PBE0": -0.95, "r²SCAN": -1.15, "PBEsol": -0.84}, "core's_part_of_a_in_HSE06_MHz": 0.06, "axial_b_MHz": {"HSE06": -0.19, "DD-PBE0": -0.23, "r²SCAN": -0.28, "PBEsol": -0.3}, "principal_values_in_HSE06_MHz": [-1.27, -0.71, -0.7], "axis_of_b_in_HSE06": "1.00 0.00 -0.01", "quadrupole_coupling_eQVzz/h_MHz": {"HSE06": 10.7, "DD-PBE0": 10.7, "r²SCAN": 10.8, "PBEsol": 10.7}, "η_in_HSE06": 0.05}], "agreement_between_methods": {"about": "Each is against HSE06. The overlap is 1 − Σ|s − s′|/Σ(|s| + |s′|) over all atoms, and is 1 where their spins are the same. The counts and the mean are over the shells above that have a principal value of 5 MHz or more in HSE06, and the mean is of the changes' sizes, in the principal value whose axis lies nearest to that of HSE06's largest.", "DD-PBE0": {"overlap_of_the_atoms'_spins": 0.96, "shells_with_the_same_sign_of_a": "6 of 6", "same_strongest_shell": true, "mean_change_in_the_largest_principal_value_percent": 9}, "r²SCAN": {"overlap_of_the_atoms'_spins": 0.92, "shells_with_the_same_sign_of_a": "6 of 6", "same_strongest_shell": true, "mean_change_in_the_largest_principal_value_percent": 25}, "PBEsol": {"overlap_of_the_atoms'_spins": 0.85, "shells_with_the_same_sign_of_a": "6 of 6", "same_strongest_shell": true, "mean_change_in_the_largest_principal_value_percent": 35}}, "host_crystal": {"space_group": "I4_1/amd", "primitive_cell_Å": ["-3.7775 0.0000 0.0000", "0.0000 -3.7775 0.0000", "1.8888 1.8888 4.7904"], "supercell_matrix": [[2, -1, 2], [1, -2, -2], [4, 1, 1]], "nearest_image_Å": 12.8}, "run_times": ["a rough start in PBEsol or PBEsol+U, an HSE06 relaxation, and the couplings in HSE06 and then in the three other methods, in VASP (162 atoms): 16,205 s on 16 vCPUs (AMD EPYC).", "a rough start in PBEsol or PBEsol+U and an HSE06 relaxation of the other state, in VASP (162 atoms): 5,716 s on 16 vCPUs (AMD EPYC)."]}